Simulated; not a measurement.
{"formula": "AlP", "crystal": "AlP", "space_group": "F-43m", "property": "how much a point defect lowers the lattice thermal conductivity", "of": {"defect": "C on Al's site", "site": "4a (0, 0, 0)", "charge": 1, "unpaired_electrons": 0, "guest's_distance_from_that_site_in_r²SCAN_Å": 0.0, "masses_amu": {"C": 12.0, "Al": 27.0}, "1e20_per_cm3_as_percent_of_the_atoms": 0.2}, "series": ["Defects on Al's site in AlP, at a charge of +1, as scatterers of heat", "C on Al's site in AlP, at each charge, as a scatterer of heat", "C on Al's site in different crystals, at a charge of +1, as a scatterer of heat"], "method": {"programs": "VASP 6.6.1 for the forces, phono3py 4.13 for three-phonon scattering and the Boltzmann equation, FourPhonon 1.3 for four-phonon scattering, and our own scripts for the sum over the three lowest branches, isotope scattering (by Tamura's formula), relaxations, force constants and T-matrix", "steps": ["The defect's spin and starting structure were taken from a separate search of ours in VASP, among several structures.", "It was relaxed in r²SCAN in supercells of 64 and 216 sites, and from r²SCAN's structure in HSE06 and in PBEsol in 64, each at that method's own lattice constants, in a uniform background charge. Since one k-point can distort a defect in the small supercell, r²SCAN relaxed it there with 4 symmetric ones, and the force that one alone then leaves was taken out of the other two methods' relaxations. Its distances and stretching constants are given for the large supercell in r²SCAN, and for the small one in the other two.", "In each of those, force constants were calculated for the guest and its first neighbours, and for any far-moved or spin-bearing atoms and their neighbours, by moves of ±0.02 Å, with symmetry used for equivalent atoms. HSE06 and PBEsol take the change from the small supercell to the large one from r²SCAN. Further out, to about 11 Å, the change in the force constants comes from the defect's strain and the pure crystal's third-order constants.", "Each phonon's rate of scattering is the T-matrix's, which holds to all orders for one defect in an endless crystal (after Mingo and others, 2010). It's averaged over the defect's orientations, multiplied by the concentration, and added to the phonon's other rates. A rate that is given for a frequency is a weighted mean over the phonons within about 12% of it, each scaled to it as the fourth power (or within about 20% and as the square, for the pure crystal's). So near a sharp resonance it can be far from the rate at that very frequency. Mass and bonds interfere, so their separate parts don't add up to the whole. A resonance here is a frequency at which one scattering channel's phase shift rises through an odd multiple of π/2, where that channel scatters as strongly as it can. It may be sharp or very broad, and is counted only if the shift goes on by at least 0.1π before it falls back. The shifts are found with the crystal's spectrum smoothed over about 0.2% of its highest frequency, so a resonance that needs a sharper feature of that spectrum, such as a flat band's edge, isn't counted. In 200 tests on coarser grids of frequencies and wavevectors, 96% gave the same result within 3%. In the others the lowest resonance moved by up to 60%, or was found on only one grid.", "The pure crystal was relaxed in each method, at 0 K and with no thermal expansion. HSE06's was relaxed in r²SCAN with the hybrid's change in the forces and stress added, as found in a supercell of 64 atoms.", "Its harmonic force constants come from moving each atom by ±0.02 Å, in r²SCAN in a supercell of 216 atoms. HSE06's and PBEsol's are those, plus the method's own difference from r²SCAN in 64 atoms. Each supercell has one k-point, away from Γ, and a cutoff of 420 eV. The dipoles' long-range part has VASP's Born charges in PBEsol, and the electronic permittivity in r²SCAN from our DFT code. It's multiplied by 1.00 in HSE06 and 0.90 in PBEsol, as fitted to their distant force constants.", "Its third- and fourth-order constants were fitted to the forces in small, randomly shaken supercells, in r²SCAN and in PBEsol. HSE06 has no fit of its own. It takes r²SCAN's, with the third order multiplied by 1.00, the ratio of the two methods' cubic forces in one shaken supercell.", "The conductivity is the lattice's alone, with three-phonon, four-phonon and natural isotope scattering, and is a mean over directions unless one is named. Relaxation times were summed over a mesh of 29,791 wavevectors, except in the three lowest branches, which our own script summed over 6,000 distinct ones that crowd towards Γ. There the three- and four-phonon rates are interpolated, with the three-phonon ones near Γ calculated on meshes two and four times as fine. For longer waves than were calculated, both are taken to fall as the square of the frequency. What the full solution of the Boltzmann equation adds to the relaxation times' result was taken from a mesh of 9,261 wavevectors, and the tunnelling between branches was added."], "known_error": "This method missed our pass mark against measurements at 300 K. For 11 impurities that give few free carriers, r²SCAN's added thermal resistivity is typically off by a factor of 1.6, either way, where the mark was 1.5. The worst three are off by 2.5 to 3, and the conductivity itself typically by 22%. Of 21 pairs of their samples that differ clearly, 15 are in the right order. A twelfth impurity gave no result. It's much worse for dopants that give free carriers. For five in Si, 3C-SiC and GaN, the measured added resistivity is typically four times r²SCAN's, and can be far more, probably because the carriers' own scattering is left out. So these values aren't those of a crystal with that many free carriers. The change in the force constants is cut off beyond the nearest atoms, in every method alike. Against r²SCAN's own forces for a frozen sound wave, on ten dopants, that put the bonds' part of the scattering off by about 10% in the middle of the acoustic band, and by a typical factor of 1.5 (2.7 at worst) at the lowest frequencies tested, either way. Against published calculations of 12 defects, r²SCAN's added resistivity is within 40% for nine. For three shallow dopants it's about two to four times smaller than theirs, which we haven't explained."}, "results": {"r²SCAN": {"mean_conductivity_at_300_K_without_free_carriers_W_per_m_K": {"pure": 107, "1e17 per cm³": 107, "1e18 per cm³": 106, "1e19 per cm³": 97.8, "1e20 per cm³": 65.9, "1e21 per cm³": 31.6}, "defects_per_cm3_that_lower_it_by": {"a tenth": 1.1e+19, "half": 2.1e+20}, "with_1e20_defects_per_cm3": {"fall_at_300_K_percent": 39, "added_thermal_resistivity_at_300_K_m_K_per_kW": 5.9, "conductivity_at_300_K_with_part_of_the_scattering_W_per_m_K": {"the change of mass alone": 93.8, "the change of the bonds alone": 68.3}, "other_conductivities_W_per_m_K": {"at 200 K": {"pure": 195, "with_defects": 102}, "at 400 K": {"pure": 73.8, "with_defects": 49.9}, "at 600 K": {"pure": 44.3, "with_defects": 33.8}, "with boundaries that limit free paths to 20 nm, at 300 K": {"pure": 14.5, "with_defects": 10.9}, "with boundaries that limit free paths to 100 nm, at 300 K": {"pure": 37.5, "with_defects": 22.7}, "with boundaries that limit free paths to 1000 nm, at 300 K": {"pure": 76.3, "with_defects": 42.7}}, "below_which_half_of_the_heat_is_carried_by_relaxation_times_at_300_K": {"frequency_THz": {"pure": 3.4}, "free_path_nm": {"pure": 190}}, "mean_scattering_rates_of_phonons_at_300_K_per_ns": {"1 THz": {"by_the_defects": 0.053, "by_their_mass_alone": 0.01, "by_their_bonds_alone": 0.041, "in_the_pure_crystal": 2.7}, "1.5 THz": {"by_the_defects": 0.34, "by_their_mass_alone": 0.054, "by_their_bonds_alone": 0.25, "in_the_pure_crystal": 5.5}, "2 THz": {"by_the_defects": 1.4, "by_their_mass_alone": 0.19, "by_their_bonds_alone": 1.1, "in_the_pure_crystal": 6.9}, "3 THz": {"by_the_defects": 15, "by_their_mass_alone": 1.3, "by_their_bonds_alone": 13, "in_the_pure_crystal": 25}, "4 THz": {"by_the_defects": 68, "by_their_mass_alone": 6.7, "by_their_bonds_alone": 62, "in_the_pure_crystal": 40}, "6 THz": {"by_the_defects": 130, "by_their_mass_alone": 28, "by_their_bonds_alone": 110, "in_the_pure_crystal": 56}}}, "lowest_resonance": {"frequency_THz": 6.6}, "the_guest's_neighbours": [{"to": "4 P", "distance_Å": 1.99, "stretching_constant_eV_per_Å2": 4.1}], "Al's_neighbours_in_the_pure_crystal": [{"to": "4 P", "distance_Å": 2.37, "stretching_constant_eV_per_Å2": 6.3}], "principal_stiffnesses_against_moving_that_atom_alone_eV_per_Å2": {"C": [12.5, 12.5, 12.5], "Al in the pure crystal": [11.3, 11.3, 11.3]}}, "HSE06": {"mean_conductivity_at_300_K_without_free_carriers_W_per_m_K": {"pure": 107, "1e17 per cm³": 107, "1e18 per cm³": 106, "1e19 per cm³": 97.3, "1e20 per cm³": 65.1, "1e21 per cm³": 30.6}, "defects_per_cm3_that_lower_it_by": {"a tenth": 1.1e+19, "half": 2e+20}, "with_1e20_defects_per_cm3": {"fall_at_300_K_percent": 39, "added_thermal_resistivity_at_300_K_m_K_per_kW": 6.0, "conductivity_at_300_K_with_part_of_the_scattering_W_per_m_K": {"the change of mass alone": 93.8, "the change of the bonds alone": 67.5}, "other_conductivities_W_per_m_K": {"at 200 K": {"pure": 194, "with_defects": 100}, "at 400 K": {"pure": 73.2, "with_defects": 49.3}, "at 600 K": {"pure": 44.3, "with_defects": 33.6}, "with boundaries that limit free paths to 20 nm, at 300 K": {"pure": 14.3, "with_defects": 10.6}, "with boundaries that limit free paths to 100 nm, at 300 K": {"pure": 36.7, "with_defects": 22.0}, "with boundaries that limit free paths to 1000 nm, at 300 K": {"pure": 75.0, "with_defects": 41.6}}, "below_which_half_of_the_heat_is_carried_by_relaxation_times_at_300_K": {"frequency_THz": {"pure": 3.2}, "free_path_nm": {"pure": 220}}, "mean_scattering_rates_of_phonons_at_300_K_per_ns": {"1 THz": {"by_the_defects": 0.065, "by_their_mass_alone": 0.01, "by_their_bonds_alone": 0.052, "in_the_pure_crystal": 2.7}, "1.5 THz": {"by_the_defects": 0.4, "by_their_mass_alone": 0.055, "by_their_bonds_alone": 0.31, "in_the_pure_crystal": 5.5}, "2 THz": {"by_the_defects": 1.7, "by_their_mass_alone": 0.19, "by_their_bonds_alone": 1.3, "in_the_pure_crystal": 6.8}, "3 THz": {"by_the_defects": 17, "by_their_mass_alone": 1.3, "by_their_bonds_alone": 15, "in_the_pure_crystal": 24}, "4 THz": {"by_the_defects": 73, "by_their_mass_alone": 7.0, "by_their_bonds_alone": 68, "in_the_pure_crystal": 42}, "6 THz": {"by_the_defects": 130, "by_their_mass_alone": 30, "by_their_bonds_alone": 120, "in_the_pure_crystal": 55}}}, "lowest_resonance": {"frequency_THz": 6.6}, "the_guest's_neighbours": [{"to": "4 P", "distance_Å": 1.98, "stretching_constant_eV_per_Å2": 5.1}], "Al's_neighbours_in_the_pure_crystal": [{"to": "4 P", "distance_Å": 2.37, "stretching_constant_eV_per_Å2": 6.5}], "principal_stiffnesses_against_moving_that_atom_alone_eV_per_Å2": {"C": [14.4, 14.4, 14.4], "Al in the pure crystal": [11.4, 11.4, 11.4]}}, "PBEsol": {"mean_conductivity_at_300_K_without_free_carriers_W_per_m_K": {"pure": 84.3, "1e17 per cm³": 84.2, "1e18 per cm³": 83.6, "1e19 per cm³": 78.5, "1e20 per cm³": 55.8, "1e21 per cm³": 27.5}, "defects_per_cm3_that_lower_it_by": {"a tenth": 1.6e+19, "half": 2.7e+20}, "with_1e20_defects_per_cm3": {"fall_at_300_K_percent": 34, "added_thermal_resistivity_at_300_K_m_K_per_kW": 6.1, "conductivity_at_300_K_with_part_of_the_scattering_W_per_m_K": {"the change of mass alone": 77.2, "the change of the bonds alone": 57.7}, "other_conductivities_W_per_m_K": {"at 200 K": {"pure": 153, "with_defects": 86.8}, "at 400 K": {"pure": 57.6, "with_defects": 41.7}, "at 600 K": {"pure": 34.6, "with_defects": 27.8}, "with boundaries that limit free paths to 20 nm, at 300 K": {"pure": 12.0, "with_defects": 9.06}, "with boundaries that limit free paths to 100 nm, at 300 K": {"pure": 28.6, "with_defects": 18.2}, "with boundaries that limit free paths to 1000 nm, at 300 K": {"pure": 57.2, "with_defects": 34.8}}, "below_which_half_of_the_heat_is_carried_by_relaxation_times_at_300_K": {"frequency_THz": {"pure": 2.6}, "free_path_nm": {"pure": 310}}, "mean_scattering_rates_of_phonons_at_300_K_per_ns": {"1 THz": {"by_the_defects": 0.076, "by_their_mass_alone": 0.013, "by_their_bonds_alone": 0.059, "in_the_pure_crystal": 3.0}, "1.5 THz": {"by_the_defects": 0.52, "by_their_mass_alone": 0.069, "by_their_bonds_alone": 0.41, "in_the_pure_crystal": 6.0}, "2 THz": {"by_the_defects": 2.4, "by_their_mass_alone": 0.25, "by_their_bonds_alone": 2.0, "in_the_pure_crystal": 7.8}, "3 THz": {"by_the_defects": 34, "by_their_mass_alone": 2.2, "by_their_bonds_alone": 31, "in_the_pure_crystal": 37}, "4 THz": {"by_the_defects": 100, "by_their_mass_alone": 12, "by_their_bonds_alone": 98, "in_the_pure_crystal": 71}, "6 THz": {"by_the_defects": 140, "by_their_mass_alone": 39, "by_their_bonds_alone": 120, "in_the_pure_crystal": 87}}}, "lowest_resonance": {"frequency_THz": 6.1}, "the_guest's_neighbours": [{"to": "4 P", "distance_Å": 1.98, "stretching_constant_eV_per_Å2": 4.6}], "Al's_neighbours_in_the_pure_crystal": [{"to": "4 P", "distance_Å": 2.37, "stretching_constant_eV_per_Å2": 6.3}], "principal_stiffnesses_against_moving_that_atom_alone_eV_per_Å2": {"C": [12.8, 12.8, 12.8], "Al in the pure crystal": [10.8, 10.8, 10.8]}}}, "agreement": "At 300 K, 1e20 of these defects per cm³ lower the mean conductivity by 39% in r²SCAN, 39% in HSE06 and 34% in PBEsol. So the methods agree closely on the added resistivity, whose largest value is 1.04 times the smallest. Beside that of the Al that it replaces, the guest's mean stiffness is 11% higher in r²SCAN, 26% higher in HSE06 and 19% higher in PBEsol. In every method the change of the bonds alone scatters more than that of mass. The lowest resonance is at 6.6 THz in r²SCAN, 6.6 THz in HSE06 and 6.1 THz in PBEsol.", "structure": {"host": {"cell_in_Å": {"r²SCAN": {"a": 5.473}, "HSE06": {"a": 5.47}, "PBEsol": {"a": 5.471}}, "sites_in_r²SCAN": [["Al", "4a", 0.0, 0.0, 0.0], ["P", "4c", 0.25, 0.25, 0.25]], "starting_structure": "a measured one from the Crystallography Open Database"}, "the_guest's_place_in_r²SCAN_as_fractions_of_the_cell": [0.0, 0.0, 0.0], "nearby_atoms_in_r²SCAN_in_Å_from_the_guest_with_x_along_a_and_y_in_the_plane_of_a_and_b": [["C", 0.0, 0.0, 0.0], ["P", 1.15, 1.15, 1.15], ["P", -1.15, -1.15, 1.15], ["P", -1.15, 1.15, -1.15], ["P", 1.15, -1.15, -1.15], ["Al", 2.67, 2.67, -0.04], ["Al", -2.67, -2.67, -0.04], ["Al", -2.67, -0.04, -2.67], ["Al", 0.04, 2.67, -2.67], ["Al", 2.67, -0.04, 2.67], ["Al", 0.04, -2.67, 2.67], ["Al", 2.67, -2.67, 0.04], ["Al", -0.04, -2.67, -2.67], ["Al", 2.67, 0.04, -2.67], ["Al", -2.67, 2.67, 0.04], ["Al", -2.67, 0.04, 2.67], ["Al", -0.04, 2.67, 2.67]]}, "notes": {"on all the methods": ["These values are for this defect alone, spread at random, with no clusters or precipitates. The higher concentrations may be far more than the crystal can dissolve.", "A charged defect comes with free carriers or with other defects that balance its charge, and their own scattering is left out, as is any heat that carriers conduct. For a shallow dopant, the free carriers can scatter more than the dopant does.", "The charge's pull on the ions is included only within the supercell. In 16 tests in r²SCAN, carrying it on to 11 Å by Coulomb's law typically raised the added resistivity by about 10% (from −4 to +21%), so it's probably a little low here, unless other charges screen that pull. The rates at the lowest frequencies typically rose by half, and at most nearly threefold, while some others fell. In 56 more tests it moved the lowest resonance by over 10% in about a tenth, and at most by a factor of two.", "Spin–orbit coupling is left out.", "In r²SCAN, the added resistivity at 1e20 per cm³ changes by 0.12% without the finest mesh of wavevectors, by relaxation times.", "The pure crystal's own force constants and scattering rates were calculated once beforehand, in 86 core-hours, which the runs below leave out.", "VASP prints its BRMIX warning once in a charged cell's first, rough run, since that starts from neutral atoms' density. That one is harmless."]}, "run_times": ["r²SCAN relaxation in VASP, 2 runs (64 to 216 atoms): 373 to 855 s each on 32 vCPUs (AMD EPYC, Intel Xeon).", "r²SCAN relaxation in VASP (64 atoms): 42 s on 16 vCPUs (AMD EPYC).", "r²SCAN force constants in VASP (64 atoms): 403 s on 16 vCPUs (AMD EPYC).", "the change in the force constants, and the supercell's stability, 4 runs: 1 to 2 s each on 4 vCPUs (AMD EPYC, Intel Xeon).", "r²SCAN force constants in VASP, 3 runs (216 atoms): 838 to 2,971 s each on 32 vCPUs (AMD EPYC, Intel Xeon).", "the T-matrix, and the Boltzmann equation in phono3py, 3 runs: 321 to 428 s each on 16 vCPUs (AMD EPYC, Intel Xeon).", "the scattering's phase shifts, for any resonances, 3 runs: 85 to 88 s each on 16 vCPUs (AMD EPYC, Intel Xeon).", "HSE06 relaxation in VASP (64 atoms): 365 s on 16 vCPUs (Intel Xeon).", "HSE06 force constants in VASP (64 atoms): 1,505 s on 16 vCPUs (AMD EPYC).", "PBEsol relaxation in VASP (64 atoms): 42 s on 16 vCPUs (AMD EPYC).", "PBEsol force constants in VASP (64 atoms): 264 s on 16 vCPUs (AMD EPYC)."]}